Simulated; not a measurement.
{"formula": "PbCd6O8", "space_group": "Fm-3m", "property": "refractive index and optical absorption", "method": {"name": "r²SCAN by independent particles, moved to HSE06's gap, without excitons, local fields, phonons or spin–orbit coupling", "program": "dft", "known_error": "In our tests on 54 crystals with direct gaps over 1.2 eV, it missed the refractive index measured below the gap by 3% on average, while Abbe numbers were about a quarter too high, and absorption near the edge was often only half the measured."}, "notes": ["The onsets share the error of HSE06's gap. In our tests on 31 oxides and halides of Zn, Cd, Ga, In, Ge, Sn or Sb, HSE06's gap was nearly always narrower than the measured one, by 0.55 eV on average.", "The remaining notes are on the crystal's structure and ground state.", "The gap of an oxide of Zn, Cd, In or tetravalent Sn in r²SCAN is often half the real one."], "caution": "Some of these results are doubtful; see the notes after them.", "values": {"refractive_index_at_long_wavelengths": 2.19, "electronic_permittivity": 4.79, "refractive_index_at_589_nm": 2.33, "abbe_number": null, "onset_of_direct_absorption_at_1_per_μm_eV": 2.62, "onset_above_band_gap_eV": 1.35, "onset_of_direct_absorption_at_10_per_μm_eV": 3.09, "direct_absorption_at_589_nm_per_μm": 0.19, "efficiency_of_an_ideal_solar_cell_0.5_μm_thick_by_direct_absorption_percent": 7.2}, "structure": {"cell": {"a": 9.423}, "sites": [["Pb", "4a", 0, 0, 0], ["Cd", "24d", 0, 0.25, 0.25], ["O", "8c", 0.25, 0.25, 0.25], ["O", "24e", 0.2314, 0, 0]], "relaxed_in": "r²SCAN", "starting_structure": "a calculated one from the Alexandria database"}, "ground_state": {"method": "r²SCAN", "program": "dft", "energy_above_hull_meV_per_atom": 27, "magnetic_order": "none"}, "notes_on_the_results": {"notes": ["Every transition is moved up by 0.86 eV, which makes the least direct gap 1.28 eV, as in HSE06. That is also its band gap.", "The transition across r²SCAN's least direct gap, at Γ, is forbidden or nearly so: its Kane energy 2|p|²/m is under 0.01 eV. The first transition at that point whose mean Kane energy is 1 eV or more lies 1.36 eV higher.", "Direct absorption that is under 1 per μm, but can still matter in a thick piece, begins at the least direct gap of 1.28 eV.", "Up to 8 eV, the mean ε₂, smoothed by 0.1 eV, has peaks of 3.3 at 4.4 eV, 4.7 at 6.1 eV and 4.2 at 7.3 eV.", "Light of 589 nm lies above the direct gap, so the index there is the real part of a complex one, which we haven't tested and which can change fast with the wavelength. The index rises by 0.1782 from 656 to 486 nm, for an Abbe number of 7.5, which doesn't count, since the crystal absorbs at or near those wavelengths.", "Sunlight (AM1.5G) offers 36.5 mA/cm² above the band gap of 1.28 eV, of which a film 500 nm thick on a mirror, with no reflection at its front, absorbs 8.3. With only the radiative loss of a perfect absorber with that gap, a film's efficiency would be 7.2%. That is as uncertain as the absorption near the edge.", "The shift exceeds the gap that it corrects, so the strength of the absorption near the edge is uncertain. If p, d or f levels of Pb form a band edge, spin–orbit coupling mixes them, which can brighten a weak or forbidden transition, though not one that parity forbids."]}, "run_times": {"this_property": ["HSE06 single point (15 atoms, 4×4×4 k-mesh): 28 s on 16 vCPUs (Intel Xeon).", "r²SCAN single point with independent-particle optics (15 atoms, 6×6×6 k-mesh, 137 bands, k·p interpolation between the k-points): 57 s on 4 vCPUs (Intel Xeon).", "r²SCAN single point with independent-particle optics (15 atoms, 6×6×6 k-mesh, 1 k-point for the optics, 18 empty bands): 17 s on 4 vCPUs (Intel Xeon).", "Together these used 12 vCPU-minutes."]}}